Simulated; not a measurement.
{"material": "amorphous Sn₆₄Ga₂₀Si₁₆ oxide", "family": "amorphous oxide semiconductors", "design": {"base": "Sn", "second": "Si", "second_percent": 16, "third": "Ga", "third_percent": 20, "fourth": null, "fourth_percent": 0}, "nominal_atomic_percent": {"Ga": 6.9, "O": 65.52, "Si": 5.52, "Sn": 22.07}, "method": "One cell of this glass, which learned potentials quenched from the melt and DFT then relaxed. One cell's values scatter about the glass's. Springs kept the hot anions from pairing. So fast a quench leaves more disorder than a real glass has, and the composition may really crystallise or unmix. VASP then calculated the cells in r²SCAN+rVV10 at one k-point, without spin. A cell counts as relaxed if no force is over 0.15 eV/Å. A learned potential proposes how the ions follow a strain or a field, and directions in which it slides are pinned. That can leave one cell's modulus a fifth too high. The moduli are Voigt's averages, an upper bound. Neighbours are counted within 1.32 times the cation's usual distance to its three nearest anions, and their means are over the cations. The mean bond length averages each kind of bond's median. The formation energy is from the elements' crystals and molecules, whose runs had their own cutoff and k-meshes, with no correction. The electrons' responses are plain r²SCAN's. ε∞ is from our DFT code, by perturbation theory on a 3×3×3 mesh, with the cells as VASP had relaxed them. The ions' part of κ is VASP's, with Born charges from a finite field at one k-point. The spectrum is VASP's, of independent electrons on a 3×3×3 mesh, with the empty bands raised by HSE06's shift. Tauc's line is fitted where α is 30,000 to 200,000 per cm, and no gap is given where it ends well below the cells' lowest transitions. The index is at 633 nm, from our DFT code's ε∞, with that spectrum's dispersion.", "check_against_measurements": {"summary": "Against measurements on dense films and bulk glasses of oxides and oxynitrides, this method's mean error, and its root-mean-square error in a change, were: density 1% low and 5% (45 cases); Young's modulus 18% low and 21% (29 cases); index 1% high and 3% (34 cases); dielectric constant κ 3% low and 37% (76 cases); Tauc gap 13% low and 23% (31 cases, and 1 with no value). Over amorphous materials of all sorts, they were 1% high and 2% for 50 bond lengths, and 1% high and 13% for 53 coordination numbers. No formation energy or thermal conductivity was compared. Those cases had ε∞ from VASP's finite field at one k-point, so the index and κ with our DFT code's ε∞ haven't been compared with measurements.", "properties": {"density": {"bar": "met", "least_change_taken_as_resolved": "12%"}, "Young's modulus": {"bar": "missed, with an error in a change of 21% (23% among films), against a bar of 11% and 64% for predicting no change", "least_change_taken_as_resolved": "26%"}, "refractive index": {"bar": "missed, with an error in a change of 4.1% among films, against a bar of 3.5% and 19% for predicting no change", "least_change_taken_as_resolved": "7%"}, "dielectric constant κ": {"bar": "missed, with an error in a change of 37% (45% among films), against a bar of 15% and 90% for predicting no change", "least_change_taken_as_resolved": "57%"}, "mean bond length": {"bar": "missed, with an error in a change of 2.7% among films, against a bar of 2% and 22% for predicting no change", "least_change_taken_as_resolved": "4%"}, "mean coordination number": {"bar": "missed, with an error in a change of 13% (15% among films), against a bar of 10% and 69% for predicting no change", "least_change_taken_as_resolved": "17%"}}}, "atoms_in_the_cell": {"Ga": 8, "O": 66, "Si": 5, "Sn": 22}, "density_g_per_cm3": 5.802, "youngs_modulus_gpa": 120.306, "mean_coordination": 5.343, "mean_bond_length_angstrom": 1.986, "formation_energy_ev_per_atom": -1.936, "static_dielectric_constant": 12.707, "refractive_index": 2.012, "tauc_gap_ev": 2.69, "bulk_modulus_gpa": 92.8, "shear_modulus_gpa": 46.851, "electronic_dielectric_constant": 3.889, "hse06_gap_between_levels_at_gamma_ev": 2.328, "failures": [], "structure_from_the_learned_potential": {"cubic_cell_side_angstrom": 10.809, "positions_angstrom": {"Ga": [[7.38, 9.312, 8.975], [0.612, 10.13, 5.281], [0.192, 0.35, 10.244], [2.969, 3.482, 0.948], [6.878, 6.652, 1.448], [10.498, 5.124, 6.738], [7.971, 1.36, 9.286], [5.886, 1.922, 6.324]], "O": [[4.07, 3.682, 8.009], [2.209, 10.127, 6.207], [9.9, 1.615, 9.477], [10.002, 3.165, 7.04], [1.863, 7.523, 5.434], [6.808, 7.878, 9.964], [6.187, 5.252, 8.488], [4.401, 1.006, 6.998], [10.143, 9.569, 9.909], [0.003, 6.414, 1.373], [5.24, 7.395, 1.212], [10.46, 0.939, 5.386], [9.807, 7.041, 9.821], [0.771, 4.431, 5.35], [1.466, 2.105, 7.477], [6.098, 7.021, 6.191], [10.533, 8.772, 4.482], [5.327, 1.332, 4.531], [8.286, 7.9, 1.542], [10.342, 4.371, 10.358], [8.839, 1.684, 1.575], [8.297, 8.02, 7.924], [10.294, 9.79, 6.872], [7.006, 9.639, 6.19], [4.68, 1.694, 9.816], [2.057, 5.779, 3.287], [4.176, 4.43, 10.595], [3.861, 4.858, 5.165], [9.159, 4.507, 2.58], [6.006, 2.234, 1.396], [2.711, 1.883, 4.8], [4.523, 9.078, 5.708], [6.985, 3.567, 3.231], [1.848, 6.028, 10.366], [4.272, 6.994, 3.785], [3.983, 9.067, 8.515], [7.396, 5.268, 0.329], [6.124, 3.807, 5.993], [4.07, 4.343, 2.629], [7.723, 1.754, 5.868], [2.113, 3.044, 9.842], [7.124, 6.127, 3.228], [6.464, 8.604, 3.945], [8.803, 5.123, 7.892], [3.597, 10.038, 3.305], [1.94, 0.234, 9.44], [10.37, 6.349, 4.062], [8.164, 10.796, 8.09], [0.221, 2.708, 3.536], [3.586, 6.38, 7.663], [7.49, 2.916, 10.227], [3.462, 1.842, 1.818], [0.762, 1.02, 1.054], [8.618, 0.008, 3.983], [9.724, 9.917, 1.803], [7.0, 10.799, 10.205], [1.477, 8.224, 8.454], [8.583, 4.715, 5.172], [1.294, 4.2, 1.383], [10.461, 6.96, 6.564], [6.132, 10.133, 2.005], [1.033, 4.828, 8.038], [1.074, 0.011, 3.465], [3.813, 10.121, 0.596], [6.767, 2.436, 8.053], [1.475, 9.038, 0.759]], "Si": [[6.086, 8.496, 5.564], [0.277, 7.38, 5.049], [7.955, 4.868, 3.701], [0.601, 5.325, 0.333], [3.552, 5.561, 3.745]], "Sn": [[2.816, 5.018, 8.982], [10.27, 8.287, 8.191], [5.459, 0.515, 0.514], [10.206, 8.228, 0.725], [3.694, 0.197, 5.186], [0.948, 2.462, 5.512], [3.126, 1.682, 8.49], [7.951, 3.397, 1.296], [2.31, 0.027, 1.894], [5.077, 2.705, 3.116], [0.202, 3.17, 8.876], [2.624, 9.169, 9.91], [7.935, 9.499, 2.692], [2.942, 8.267, 6.94], [10.209, 0.967, 2.789], [8.665, 10.792, 6.1], [4.806, 8.544, 2.69], [8.025, 3.61, 6.751], [0.379, 4.743, 3.272], [5.056, 5.378, 6.664], [7.865, 6.367, 9.195], [5.668, 3.55, 9.489]]}}, "structure_relaxed_by_dft": {"cubic_cell_side_angstrom": 10.77, "positions_angstrom": {"Ga": [[7.407, 9.26, 9.074], [0.628, 10.076, 5.268], [0.194, 0.334, 10.198], [2.969, 3.479, 0.951], [6.809, 6.719, 1.288], [10.478, 5.11, 6.682], [7.948, 1.352, 9.251], [5.899, 1.878, 6.323]], "O": [[4.067, 3.676, 7.958], [2.221, 10.128, 6.218], [9.876, 1.605, 9.411], [9.991, 3.144, 6.958], [1.765, 7.637, 5.373], [6.929, 7.783, 10.124], [6.167, 5.255, 8.444], [4.401, 0.979, 6.991], [10.057, 9.521, 9.892], [0.008, 6.37, 1.385], [5.086, 7.36, 1.177], [10.45, 0.933, 5.383], [9.824, 6.979, 9.804], [0.792, 4.446, 5.29], [1.485, 2.105, 7.429], [6.099, 6.958, 6.16], [10.31, 8.796, 4.505], [5.344, 1.293, 4.519], [8.308, 7.844, 1.635], [10.295, 4.353, 10.292], [8.831, 1.697, 1.53], [8.229, 7.962, 7.957], [10.292, 9.761, 6.902], [7.035, 9.585, 6.129], [4.682, 1.694, 9.788], [2.035, 5.783, 3.244], [4.174, 4.432, 10.546], [3.869, 4.781, 5.089], [9.097, 4.509, 2.57], [5.972, 2.24, 1.445], [2.736, 1.89, 4.748], [4.529, 9.034, 5.708], [6.946, 3.553, 3.271], [1.851, 6.033, 10.317], [4.23, 6.988, 3.816], [4.0, 8.985, 8.507], [7.352, 5.227, 0.292], [6.102, 3.763, 5.952], [4.042, 4.342, 2.571], [7.733, 1.737, 5.853], [2.111, 3.025, 9.797], [6.998, 6.1, 3.101], [6.45, 8.544, 3.927], [8.802, 5.051, 7.881], [3.591, 10.004, 3.306], [1.948, 0.192, 9.395], [10.299, 6.356, 4.023], [8.123, 10.732, 8.071], [0.211, 2.709, 3.51], [3.546, 6.349, 7.566], [7.453, 2.884, 10.217], [3.45, 1.828, 1.824], [0.771, 1.022, 1.043], [8.568, 0.086, 3.966], [9.692, 9.905, 1.793], [6.969, 10.754, 10.204], [1.476, 8.188, 8.424], [8.503, 4.791, 5.151], [1.279, 4.176, 1.351], [10.379, 6.947, 6.544], [6.13, 10.065, 1.99], [1.042, 4.823, 7.994], [1.067, 10.746, 3.455], [3.793, 10.092, 0.594], [6.766, 2.442, 8.026], [1.46, 8.993, 0.772]], "Si": [[6.09, 8.441, 5.549], [0.176, 7.408, 5.025], [7.876, 4.911, 3.665], [0.592, 5.312, 0.302], [3.527, 5.549, 3.699]], "Sn": [[2.82, 5.008, 8.942], [10.227, 8.244, 8.187], [5.43, 0.532, 0.549], [10.169, 8.191, 0.756], [3.705, 0.196, 5.169], [0.961, 2.47, 5.467], [3.124, 1.659, 8.468], [7.885, 3.378, 1.322], [2.306, 0.032, 1.894], [5.034, 2.727, 3.175], [0.208, 3.16, 8.815], [2.634, 9.084, 9.898], [7.929, 9.464, 2.739], [2.928, 8.25, 6.904], [10.171, 0.974, 2.772], [8.673, 10.742, 6.093], [4.789, 8.505, 2.692], [8.013, 3.597, 6.683], [0.351, 4.759, 3.212], [5.034, 5.331, 6.613], [7.878, 6.274, 9.19], [5.667, 3.555, 9.455]]}}, "run_times": ["r²SCAN response to a field in our DFT code, 4 runs (99 to 101 atoms): 27 to 36 s each on one H100."]}